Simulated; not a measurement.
{"formula": "ScCo6Ge4", "space_group": "P-6m2", "property": "surface energy and work function", "of": {"face": "(0 0 0 1)", "terminations": ["ScCo3Ge, with Co3Ge3 at 1.82 Å beneath it as cut", "Co3Ge3, with ScCo3Ge at 1.82 Å beneath it as cut"]}, "method": {"name": "r²SCAN on a slab", "program": "dft", "known_error": "In our r²SCAN tests on four faces of Fe and Ni, work functions were 0.25 to 1.0 eV too low, and Fe's mean surface energy matched measurement; other magnets' are untested."}, "notes": ["The slab was started in the crystal's magnetic order, and no other was tried at the face.", "The surface stress is rough: in our test on one face of a metal, it went from 0.8 to 1.9 N/m with the mesh and the thickness.", "The moments are sizes, for each element's outermost atoms, however deep those lie. Each is within a sphere whose radius is about 0.4 of its atom's shortest bond, so a change in that bond at the face changes the value by that alone.", "The cut breaks 23.1 Co–Ge (2.35 to 2.43 Å), 15.4 Co–Co (2.75 to 2.78 Å), 7.7 Sc–Co (2.96 to 3.03 Å), 7.7 Sc–Ge (2.86 Å) and 2.6 Sc–Sc (3.65 Å) bonds per nm², for the two new faces together.", "The slab's two sides differ, so its energy and stress are their means, and any pair of numbers is in the order of the terminations.", "The slab is bare and stoichiometric. A learned potential (PET-OMat) chose its cut and starting positions, from which r²SCAN relaxed it, with its middle held. A reconstruction may have been missed, and no other thickness was tried.", "The remaining notes are on the crystal's structure and ground state.", "r²SCAN puts the magnetic metals Cr, Fe and Co too low in energy beside many of their compounds, so one that has been made can seem unstable, most of all where that element is among its competing phases.", "r²SCAN can give a metal moments that are too large, or that the real one lacks, and can choose the wrong order."], "caution": "The crystal's structure or ground state is in some doubt; see the notes after the results.", "structure": {"cell": {"a": 6.706, "c": 3.645}, "sites": [["Sc", "1a", 0, 0, 0], ["Co", "3j", 0.5375, 0.4625, 0], ["Co", "3k", 0.206, 0.794, 0.5], ["Ge", "1c", "1/3", "2/3", 0], ["Ge", "3k", 0.8106, 0.1894, 0.5]], "relaxed_in": "r²SCAN", "starting_structure": "a calculated one, made by putting other elements into a structure from the Materials Project or the Crystallography Open Database and relaxing it with the learned potential PET-OMat", "slab": {"atoms": 66, "thickness_A": 10.9, "surface_cell": {"a": 6.71, "b": 11.6, "gamma": 90.0}}}, "values": {"mean_surface_energy_J_per_m2": 1.94, "work_function_eV": [4.11, 4.72], "mean_tensile_surface_stress_averaged_over_directions_N_per_m": 1.1, "outer_atoms_move_out_from_slab_middle_A": [{"Sc": -0.19, "Co": -0.15, "Ge": 0.27}, {"Co": -0.03, "Ge": 0.07}], "moment_within_spheres_of_topmost_atoms_μB": [{"Co": 1.74}, {"Co": 1.51}], "their_moment_within_spheres_in_the_crystal_μB": [{"Co": {"least": 0.53, "greatest": 0.94}}, {"Co": 0.92}]}, "ground_state": {"method": "r²SCAN", "program": "dft", "energy_above_hull_meV_per_atom": 49, "magnetic_order": "antiferromagnetic"}, "notes_on_the_results": {"notes": ["The remaining notes are on the crystal's structure and ground state.", "In its magnetic order, a distortion shifts atoms by up to 0.03 Å, which is averaged out in the structure that is given."]}, "run_times": {"this_property": ["The learned potential PET-OMat, first guess at the structure, which DFT may not use (22 atoms): 10 s on 4 vCPUs (Intel Xeon).", "The learned potential PET-OMat, screening and relaxations of candidate slabs, 3 runs (at most 96 atoms): from 39 s (1 face) to 2.9 min (6 faces) on 16 vCPUs, summing to 4.9 min.", "r²SCAN relaxation in a fixed cell, 5 runs (spin-polarised, cell with vacuum): from 2.9 min (44 atoms, 30 k-points, 6 steps) to 73 min (88 atoms, 15 k-points, 12 steps) on 16 vCPUs, summing to 1.8 h.", "r²SCAN single point, 9 runs (spin-polarised): from 74 s (22 atoms, 135 k-points, cell with vacuum) to 43 min (88 atoms, 40 k-points, cell with vacuum) on 16 vCPUs, summing to 90 min.", "Together these used 53 vCPU-hours.", "These runs were for 5 cuts of its faces together."]}}